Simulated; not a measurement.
{"formula": "Cs2LiYCl6", "space_group": "Fm-3m", "property": "infrared spectrum", "method": {"name": "r²SCAN+rVV10, from the harmonic vibrations at Γ and the Born charges, with the response to a field in r²SCAN", "program": "dft", "known_error": "In our tests of r²SCAN on 200 measured infrared and Raman lines of 41 crystals, half of the frequencies were within 1.6% and nine in ten within 7%, soft ones worst, but no intensity was compared with a measurement."}, "notes": ["By symmetry, the optical modes are A1g + Eg + 2T2g, seen in Raman spectra alone; 4T1u, seen in infrared spectra alone; and T1g + T2u, seen in neither.", "Only a few kinds of bond are examined in naming a mode's motion, so it may also stretch others.", "The lines are at their harmonic, transverse frequencies. Stability away from Γ wasn't calculated. Intensities are areas, averaged over directions and for a mole of the formula as it's written. A relative one has the largest as 100, and is null where symmetry forbids the line. Only the main shares of the kinetic energy are given.", "The remaining notes are on the crystal's structure and ground state.", "The gap of a halide in r²SCAN+rVV10 is typically 25 to 35% too narrow, by our tests."], "values": {"infrared_active_lines": 4, "strongest_line_cm-1": 214, "its_intensity_km_per_mol": 1139, "total_intensity_km_per_mol": 2180, "highest_polar_longitudinal_frequency_cm-1": 306, "lines": [{"frequency_cm-1": 53, "symmetry": "T1g", "relative_intensity": null, "raman_active": false, "kinetic_energy": "Cl 100%"}, {"frequency_cm-1": 55, "symmetry": "T2g", "relative_intensity": null, "raman_active": true, "kinetic_energy": "Cs 99%"}, {"frequency_cm-1": 71, "symmetry": "T1u", "relative_intensity": 9, "raman_active": false, "kinetic_energy": "Cs 53%, Cl 28%, Y 18%"}, {"frequency_cm-1": 98, "symmetry": "T2u", "relative_intensity": null, "raman_active": false, "kinetic_energy": "Cl 100%"}, {"frequency_cm-1": 126, "symmetry": "T1u", "relative_intensity": 57, "raman_active": false, "kinetic_energy": "Cl 63%, Y 30%"}, {"frequency_cm-1": 140, "symmetry": "T2g", "relative_intensity": null, "raman_active": true, "kinetic_energy": "Cl 99%"}, {"frequency_cm-1": 214, "symmetry": "T1u", "relative_intensity": 100, "raman_active": false, "kinetic_energy": "Li 77%, Cl 23%", "motion": "stretches Li–Cl"}, {"frequency_cm-1": 215, "symmetry": "Eg", "relative_intensity": null, "raman_active": true, "kinetic_energy": "Cl 100%", "motion": "stretches Y–Cl"}, {"frequency_cm-1": 271, "symmetry": "T1u", "relative_intensity": 25, "raman_active": false, "kinetic_energy": "Cl 49%, Y 36%", "motion": "stretches Y–Cl"}, {"frequency_cm-1": 290, "symmetry": "A1g", "relative_intensity": null, "raman_active": true, "kinetic_energy": "Cl 100%", "motion": "stretches Y–Cl"}]}, "structure": {"cell": {"a": 10.387}, "sites": [["Cs", "8c", 0.25, 0.25, 0.25], ["Li", "4a", 0, 0, 0], ["Y", "4b", 0.5, 0.5, 0.5], ["Cl", "24e", 0.2474, 0, 0]], "relaxed_in": "r²SCAN+rVV10", "starting_structure": "a measured one from the Crystallography Open Database"}, "ground_state": {"method": "r²SCAN+rVV10", "program": "dft", "energy_above_hull_meV_per_atom": 0, "magnetic_order": "none"}, "notes_on_the_results": {"notes": ["The Born charges, as means over directions and each element's atoms, are 1.32 for Cs, 1.39 for Li, 3.48 for Y and −1.25 for Cl. A line's dipole needn't follow from the mean Born charges, since their principal values run from −1.94 to −0.91 for Cl. A flat surface's strongest phonon polariton, at which the permittivity is −1, lies at 291 cm⁻¹, and most of its motion is that of lines of higher frequency than the one at 214 cm⁻¹."]}, "run_times": {"this_property": ["r²SCAN+rVV10 finite-difference Γ-point phonons with their ground state (10 atoms, 3×3×3 k-mesh): 22 s on 16 vCPUs (Intel Xeon).", "r²SCAN DFPT permittivity and Born charges with their ground state (10 atoms, 3×3×3 k-mesh, further k-points of its own for the field's response): 18 s on 4 vCPUs (AMD EPYC).", "Together these used 7.1 vCPU-minutes."]}}